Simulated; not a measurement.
{"formula": "LaAg8In3", "space_group": "P3m1", "property": "electric field gradients and quadrupole couplings", "method": {"name": "r²SCAN", "program": "dft", "known_error": "In our tests on 74 crystals, 83 quadrupole couplings of various elements lay typically 10% from the measured ones, and within 25% four times in five, though small ones can be far off."}, "notes": ["The gradients are for atoms at rest. Vzz is the tensor's principal value of largest size. A coupling is the size of eQVzz/h, for the isotope's tabulated quadrupole moment Q (Stone, IAEA, INDC(NDS)-0833, 2021). A site's number counts its element's sites in the structure's order.", "Spin–orbit coupling is left out, which can move the gradients at and beside In. In our tests it moved some heavy elements' by next to nothing, and Bi's in Bi₂Se₃ by over half."], "caution": "Some of these results are doubtful; see the notes after them.", "structure": {"cell": {"a": 5.603, "c": 9.114}, "sites": [["La", "1a", 0, 0, 0], ["Ag", "1b", "1/3", "2/3", 0.0731], ["Ag", "1b", "1/3", "2/3", 0.5698], ["Ag", "3d", 0.1639, 0.8361, 0.3247], ["Ag", "3d", 0.5027, 0.4973, 0.8136], ["In", "1a", 0, 0, 0.6192], ["In", "1c", "2/3", "1/3", 0.1446], ["In", "1c", "2/3", "1/3", 0.5121]], "relaxed_in": "r²SCAN", "starting_structure": "a calculated one from the Alexandria database"}, "values": {"sites": {"La": {"Vzz_1e21_V_per_m2": -2.43, "asymmetry": 0.0, "isotope": "139La", "quadrupole_coupling_size_MHz": 12.1, "highest_NQR_line_MHz": 2.6}, "Ag1": {"Vzz_1e21_V_per_m2": -7.58, "asymmetry": 0.0}, "Ag2": {"Vzz_1e21_V_per_m2": -6.3, "asymmetry": 0.0}, "Ag3": {"Vzz_1e21_V_per_m2": -7.88, "asymmetry": 0.13}, "Ag4": {"Vzz_1e21_V_per_m2": -8.02, "asymmetry": 0.39}, "In1": {"Vzz_1e21_V_per_m2": -6.77, "asymmetry": 0.0, "Vzz_axis": "along c (towards a neighbouring La)", "isotope": "115In", "quadrupole_coupling_size_MHz": 126, "highest_NQR_line_MHz": 21.1}, "In2": {"Vzz_1e21_V_per_m2": 8.98, "asymmetry": 0.0, "Vzz_axis": "along c (towards a neighbouring In)", "isotope": "115In", "quadrupole_coupling_size_MHz": 168, "highest_NQR_line_MHz": 27.9}, "In3": {"Vzz_1e21_V_per_m2": -1.37, "asymmetry": 0.0, "Vzz_axis": "along c (towards a neighbouring In)", "isotope": "115In", "quadrupole_coupling_size_MHz": 25.6, "highest_NQR_line_MHz": 4.27}}}, "ground_state": {"method": "r²SCAN", "program": "dft", "energy_above_hull_meV_per_atom": 91, "magnetic_order": "none"}, "notes_on_the_results": {"notes": ["At In3, a coarser mesh of k-points changes the gradient by 9%.", "By Löwdin's projections, In1's p orbital along the axis of Vzz holds 0.89 electrons, and the two across it 0.77 each on average; In2's p orbital along the axis of Vzz holds 0.74 electrons, and the two across it 0.90 each on average; In3's p orbital along the axis of Vzz holds 0.72 electrons, and the two across it 0.69 each on average. These counts move charge from anions to cations, so they compare only between sites with like neighbours, and to about 0.03 electron. In our tests an imbalance of under 0.2 electron followed the gradient poorly.", "At La, Ag1, Ag2, Ag3 and Ag4, a coarser mesh of k-points may change the gradient by up to a quarter, or by 0.04 × 10²¹ V/m² where it is small."]}, "run_times": {"this_property": ["r²SCAN single point with electric field gradients (12 atoms, 972 k-points): 30 s on 16 vCPUs (Intel Xeon).", "r²SCAN single point with electric field gradients (12 atoms, 450 k-points): 40 s on 4 vCPUs (AMD EPYC).", "r²SCAN single point (12 atoms, 450 k-points): 72 s on 4 vCPUs (AMD EPYC).", "Together these used 15 vCPU-minutes."]}}